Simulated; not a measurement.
{"formula": "ZrIrCu", "space_group": "Cmcm", "property": "Mössbauer parameters", "of": {"nucleus": "193Ir"}, "method": {"name": "r²SCAN", "program": "dft", "known_error": "These runs use's own PAW data, which differ from the ground state's."}, "notes": ["Spin–orbit coupling is left out, which can move the gradients at and beside Ir. In our tests it moved some heavy elements' by next to nothing, and Bi's in Bi₂Se₃ by over half."], "values": {"sites": {"Ir": {"isomer_shift_mm_per_s": 1.85, "quadrupole_splitting_mm_per_s": -1.5, "Vzz_1e21_V_per_m2": -9.73, "asymmetry": 0.08, "Vzz_axis": "along a"}}}, "structure": {"cell": {"a": 4.193, "b": 9.189, "c": 5.092}, "sites": [["Zr", "4c", 0, 0.2885, 0.25], ["Ir", "4c", 0, 0.5993, 0.25], ["Cu", "4a", 0, 0, 0]], "relaxed_in": "r²SCAN", "starting_structure": "a calculated one from the Alexandria database"}, "ground_state": {"method": "r²SCAN", "program": "dft", "energy_above_hull_meV_per_atom": 0, "magnetic_order": "none"}, "notes_on_the_results": {"notes": ["The parameters are for atoms at rest. Velocities are for the γ ray of 73 keV. The splitting has the sign of eQVzz, for the ground level's tabulated quadrupole moment Q of +751 mb (Stone, IAEA, INDC(NDS)-0833, 2021).", "By Löwdin's projections in the DFT code, Ir's d orbitals hold 8.14 electrons, and dxy + dx²−y² − (dxz + dyz)/2 − dz² is +0.01, with z along the axis of Vzz. These counts move charge from anions to cations, so they compare only between sites with like neighbours, and to about 0.03 electron. A positive imbalance makes Vzz more positive, but uneven p orbitals, which aren't counted, often outweigh it.", "The isomer shift is against Ir metal, from the density at the nucleus by a straight line that is fitted to the measured shifts of 7 sites. So few sites make the known error itself unsure, and five of them are complex ions, which we calculated in salts of our own choice."]}, "run_times": {"this_property": ["r²SCAN single point with electric field gradients (6 atoms, 3,840 k-points): 84 s on 4 vCPUs (Intel Xeon).", "r²SCAN single point with electric field gradients on a coarser k-mesh as a check (6 atoms, 1,920 k-points): 31 s on 4 vCPUs (Intel Xeon).", "r²SCAN single point (6 atoms, 960 k-points): 31 s on 4 vCPUs (AMD EPYC).", "Together these used 9.7 vCPU-minutes."]}}